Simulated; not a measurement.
{"series": "Interstitial He at the perfect screw dislocation (glide set) in diamond-cubic elements", "what_changes": "the host", "about": "These values are gathered from the members' own records, and the series may have further members that aren't given here. A pair of members is compared in the methods that have both. The methods disagree on it if two put it in opposite orders, each by more than any stated margin, and it's otherwise too close to tell if one is within that margin. Signs are counted likewise. A percentage is null where the mean size is within the margin. Agreement between methods doesn't show that they're right.", "quantities": [{"quantity": "the binding energy at the best place found, with the Fermi level at mid-gap unless a note says otherwise, in eV (positive for attraction)", "methods_and_checks": ["Plane-wave PAW DFT, on periodic arrays of dislocations 1 to 4 nm apart. r²SCAN relaxed the structures, and the other methods are single points. This kind of calculation missed its small check against measurements. In Si, r²SCAN binds neutral O 44% and neutral B 90% more strongly than measured, and neutral Au 53% more weakly, though measurements average over sites. A weaker check of sites, mostly against images of nitride alloys, passed with 9 of 10: in eight cases in GaN, AlN and diamond (four from one experiment) r²SCAN puts the solute on the observed side of the core, as its size alone would, and in GaN it picks the dislocation that gathers more Al, but not the one that gathers more Mg. Binding energies in other hosts, and the charge levels, are unchecked."], "members": [{"member": "Si", "note": "Its record lists doubts.", "r²SCAN": 0.65, "HSE06": 0.61, "dielectric-dependent r²SCAN hybrid": 0.65}, {"member": "Ge", "note": "Its Fermi level is 48% of the way up the gap. In r²SCAN the clean cell would itself take up charge at that Fermi level, so the neutral line isn't the true reference there. Its record lists other doubts.", "r²SCAN": 0.52, "HSE06": 0.5, "dielectric-dependent r²SCAN hybrid": 0.52}], "agreement": {"margin": 0.03, "all methods": {"on_each_member's_sign": {"agree": 2, "disagree": 0}, "on_each_pair's_order": {"agree": 1, "disagree": 0}}, "HSE06 against r²SCAN": {"on_each_member's_sign": {"agree": 2, "disagree": 0}, "on_each_pair's_order": {"agree": 1, "disagree": 0}, "mean_difference": -0.03, "mean_absolute_difference_as_percent_of_the_mean_size": 5.1, "mean_absolute_difference_in_changes_between_members_as_percent_of_their_mean_size": 15.4}, "dielectric-dependent r²SCAN hybrid against r²SCAN": {"on_each_member's_sign": {"agree": 2, "disagree": 0}, "on_each_pair's_order": {"agree": 1, "disagree": 0}, "mean_difference": 0.0, "mean_absolute_difference_as_percent_of_the_mean_size": 0.0, "mean_absolute_difference_in_changes_between_members_as_percent_of_their_mean_size": 0.0}}}]}